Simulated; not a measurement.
{"molecule": "Hf(NMe2)3", "what": "How tris(dimethylamido)hafnium ionises, takes up an electron and breaks into ions, in the gas", "formula": "C6H18HfN3", "ligands": {"NMe2": "dimethylamido"}, "about": "Each species is calculated as one molecule in vacuum, in its lowest form found. Molecules are chosen to fill series, and some have never been made.", "series": ["The ions of M(NMe2)3, in the gas", "The ions of Hf(NMe2)2X, in the gas", "The ions of HfX3, in the gas", "The ions of HfH₃₋ₙ(NMe2)ₙ, in the gas", "The ions of HfMe₃₋ₙ(NMe2)ₙ, in the gas", "The ions of HfF₃₋ₙ(NMe2)ₙ, in the gas", "The ions of HfCl₃₋ₙ(NMe2)ₙ, in the gas", "The ions of HfBr₃₋ₙ(NMe2)ₙ, in the gas", "The ions of HfI₃₋ₙ(NMe2)ₙ, in the gas", "The ions of Hf(NH2)₃₋ₙ(NMe2)ₙ, in the gas", "The ions of Hf(NMe2)ₙ, in the gas", "The ions of Hf(NMe2)₃₋ₙ(NEtMe)ₙ, in the gas", "The ions of Hf(NMe2)₃₋ₙ(OH)ₙ, in the gas", "The ions of Hf(NMe2)₃₋ₙ(OMe)ₙ, in the gas", "The ions of Hf(NMe2)₃₋ₙ(OEt)ₙ, in the gas", "The ions of Hf(NMe2)₃₋ₙ(OiPr)ₙ, in the gas", "Ions by the loss of NMe2 from M(NMe2)3, in the gas", "Ions by the loss of NMe2 from Hf(NMe2)2X, in the gas", "Ions by the loss of X from Hf(NMe2)2X, in the gas", "Ions by the loss of X from HfX3, in the gas", "Ions by the loss of NMe2 from HfF₃₋ₙ(NMe2)ₙ, in the gas", "Ions by the loss of NMe2 from HfCl₃₋ₙ(NMe2)ₙ, in the gas", "Ions by the loss of NMe2 from Hf(NH2)₃₋ₙ(NMe2)ₙ, in the gas", "Ions by the loss of NMe2 from Hf(NMe2)ₙ, in the gas", "Ions by the loss of NMe2 from Hf(NMe2)₃₋ₙ(OH)ₙ, in the gas"], "method": {"program": "PySCF 2.15.1, with density fitting. Our own code converges most of its orbitals, by direct minimisation, moves the atoms, and does some of its sums in a faster order.", "structures": "Relaxed in ωB97X-D3(BJ) and def2-TZVP (def2-SVP on C and H past 12 atoms), with core potentials beyond Kr, and with diffuse s and p functions for an anion. Differences of its forces gave the harmonic vibrations. Hirshfeld's charges and spins rest on spherical, spin-restricted Hartree–Fock atoms in their ground configurations, with fractional fillings.", "search": "A neutral's shapes, conformers and spins were searched with the learned potential OrbMol-v2, and then with DFT. Each ion was relaxed in its likely spins, first in def2-SVP, from the neutral's structure, from forms that the potential proposed and, with up to 8 atoms, from stretched and bent ones. NMe2⁺ also started with a hydrogen moved on to the radical's N, O or S. An ion is given in the lowest form that any start reached, even if its bonds changed. Other isomers weren't searched for, and may lie lower.", "energies": "Differences of single points on those structures, with all electrons and scalar relativity (X2C), in x2c-TZVPPall with diffuse s, p and d functions (on H, x2c-TZVPall with a diffuse s). Each electronic state is the lowest found in ωB97X-D3(BJ), and the other methods start from it. Open shells are unrestricted, and so is a singlet where that was found to lower it. The main method is ωB97M-V, whose VV10 term is added after convergence, and B2GP-PLYP is a double hybrid. Each species has the spin that is lowest in ωB97M-V, unless all three other functionals put another lower. PBE0, and r²SCAN more so, tend to spread a hole or an extra electron too widely, which makes such ions too stable. An anion counts only if it holds its electron, in ωB97M-V and at its own structure, since the energy of one that doesn't depends on the basis.", "shared_terms": "Every method's value includes the same spin–orbit shift, from two-component X2C with Boettger's screening, in a split-valence basis, with 30% exact and 70% non-collinear Slater exchange, whose spin part is scaled where a transition metal's spin would otherwise change. In tests that scaling itself lowered a state by up to 0.14 eV (2% of an ionisation energy), and which states had it isn't recorded. The shift can also miss much of a degenerate level's lowering, which matters most in small radicals of heavy metals. Adiabatic values and thresholds are for 0 K, with the same unscaled zero-point energies. Vertical ones have none. An affinity is positive where the anion lies below the neutral.", "neutrals_whose_search_was_refined_in_PBE0-D3(BJ)_in_dft": ["Hf(NMe2)3", "Hf(NMe2)2", "NMe2"]}, "checks_against_measurements": ["On 24 measured vertical ionisation energies of transition metals' compounds (d⁰ and d¹⁰ halides and oxides, metallocenes and two carbonyls), ωB97M-V is off by a mean of 0.22 eV (2.3%), which passes the limit of 5% that was set beforehand, as do its trends. It had no case like this one, so this counts as unchecked.", "On 23 measured adiabatic ionisation energies of transition metals' compounds (small oxides, carbonyls, Cp compounds and three monofluorides), ωB97M-V is off by a mean of 0.22 eV (2.9%), which passes the limit of 5% that was set beforehand, as do its trends. It had no case like this one, so this counts as unchecked.", "On 36 measured adiabatic electron affinities of transition metals' compounds (mostly oxides and carbonyls, with only two halides), ωB97M-V is off by a mean of 0.20 eV (9.8%), which passes the limit of 12% that was set beforehand, as do its trends. It had no case like this one, so this counts as unchecked.", "On 14 measured vertical detachment energies (two thirds of them of metal halides' closed-shell anions), ωB97M-V is off by a mean of 0.13 eV (2.7%), but that is too few to judge. It gave no value for 1 more. Its mean signed error is -2.0%, and its largest is 0.22 eV. Its differences between related molecules are 17% off, and 5 of the 5 that are clearly not zero have the right sign. The other methods' mean errors are PBE0-D3(BJ) 11.1% on 14, r²SCAN-D4 15.0% on 14, B2GP-PLYP-D3(BJ) 5.4% on 14, CCSD(T) 1.2% on 14.", "On 16 measured thresholds of dissociative ionisation (of halomethanes, three hydrides and three carbonyls), ωB97M-V is off by a mean of 0.25 eV (2.1%), which passes the limit of 3% that was set beforehand, as do its trends. It had no case like this one, so this counts as unchecked.", "Vertical affinities and the other thresholds have no check of their own."], "check_of_the_search": "120 of these molecules, of up to 25 atoms, were drawn at random and calculated again from other starts, with twice the search. Of 63 main-group ones, 59 kept their ionisation energies and adiabatic affinity within 0.05 eV (about 0.5% of an ionisation energy), and in 1 a value changed by over 0.2 eV or only one search found the ion. Of 57 with a transition metal, 54 kept their ionisation energies and adiabatic affinity within 0.05 eV (about 0.5% of an ionisation energy), and in none a value changed by over 0.2 eV or only one search found the ion.", "check_in_a_second_code": "Psi4 1.11 repeated ωB97M-V's single points for 56 small molecules drawn at random, from its own first guess and with no search for the electronic state. Of 99 adiabatic ionisation energies and affinities, 88 agree within 0.02 eV (about 0.2% of an ionisation energy, or 1% of an affinity), and 9 differ by over 0.1 eV. In 8 of those Psi4's total energies are the higher, as they would be if it stopped in a higher state. The median difference is 0.3 meV. ", "doubts": ["Some of these results are doubtful; see the notes after them."], "ionisation": {"vertical_ionisation_energy": {"eV": {"ωB97M-V": 5.41, "PBE0-D3(BJ)": 5.42, "r²SCAN-D4": 5.45, "B2GP-PLYP-D3(BJ)": 5.33}, "agreement": "They agree on its sign, and span 0.12 eV (2% of ωB97M-V's).", "of_which_eV": {"spin–orbit": 0.0}}, "adiabatic_ionisation_energy": {"eV": {"ωB97M-V": 5.23, "PBE0-D3(BJ)": 5.24, "r²SCAN-D4": 5.25, "B2GP-PLYP-D3(BJ)": 5.17}, "agreement": "They agree on its sign, and span 0.08 eV (2% of ωB97M-V's).", "of_which_eV": {"zero-point": 0.07, "spin–orbit": -0.03}}, "the_ion's_relaxation_from_the_neutral's_structure_in_ωB97M-V_eV": -0.22, "the_orbital_that_is_emptied_in_ωB97M-V": {"percent_on": {"Hf 5d": 53, "Hf 6s": 35, "beyond the free atoms' filled and partly filled shells": 7}, "rms_radius_Å": 1.8, "without_that_electron_it_is_a": "singlet"}}, "attachment": {"adiabatic_electron_affinity": {"eV": {"ωB97M-V": 0.11, "PBE0-D3(BJ)": 0.1, "r²SCAN-D4": 0.08, "B2GP-PLYP-D3(BJ)": 0.21}, "agreement": "They agree on its sign, and span 0.13 eV (118% of ωB97M-V's).", "of_which_eV": {"zero-point": 0.09, "spin–orbit": -0.02}}, "anion's_vertical_detachment_energy": {"eV": {"ωB97M-V": 0.15, "PBE0-D3(BJ)": 0.13, "r²SCAN-D4": 0.11, "B2GP-PLYP-D3(BJ)": 0.25}, "agreement": "They agree on its sign, and span 0.14 eV (93% of ωB97M-V's).", "of_which_eV": {"spin–orbit": 0.0}}, "the_extra_electron's_orbital_in_the_relaxed_anion_in_ωB97M-V": {"percent_on": {"Hf 5d": 50, "Hf 6s": 36, "beyond the free atoms' filled and partly filled shells": 7}, "rms_radius_Å": 2.5, "without_that_electron_it_is_a": "doublet"}, "notes": ["At the neutral's structure, Hf(NMe2)3⁻ isn't bound in these calculations, so no vertical affinity is given."]}, "breaking": {"a_threshold_is": "The least energy that an electron has to bring, for two parts at rest in their lowest forms. An ion can appear later than that, since no barrier or rate of breaking is calculated, and attachment happens only at the molecule's resonances, which aren't calculated either. A negative threshold means that the step gives out energy. To break a bond into neutrals or an ion pair, an electron usually has to excite the molecule first, which can take several eV more than the energy given. Only the breaks that are listed were calculated, and another, such as one within a ligand or the loss of H2 or HX, may need less.", "breaks": [{"parts": [{"species": "Hf(NMe2)2", "name": "bis(dimethylamido)hafnium", "spins": {"Hf(NMe2)2": "singlet", "Hf(NMe2)2⁺": "doublet", "Hf(NMe2)2⁻": "doublet"}, "in_ωB97M-V_eV": {"adiabatic ionisation energy": 5.87, "adiabatic electron affinity": -0.09}}, {"species": "NMe2", "name": "dimethylaminyl radical", "spins": {"NMe2": "doublet", "NMe2⁺": "singlet", "NMe2⁻": "singlet"}, "in_ωB97M-V_eV": {"adiabatic ionisation energy, to NMe2⁺ (rearranged)": 5.76, "adiabatic electron affinity": 0.47}, "notes": ["NMe2⁺ has 1 stretched or broken C–H bond (1.97 Å) and 1 new N–H contact at a bonding distance (1.02 Å).", "In the search's def2-SVP, the lowest form with the neutral's bonds is a triplet 3.2 eV higher, which may not be a minimum."]}], "thresholds": [{"bond dissociation energy at 0 K": "Hf(NMe2)3 → Hf(NMe2)2 + NMe2", "eV": {"ωB97M-V": 3.63, "PBE0-D3(BJ)": 3.75, "r²SCAN-D4": 3.92, "B2GP-PLYP-D3(BJ)": 3.79}, "agreement": "They agree on its sign, and span 0.29 eV (8% of ωB97M-V's).", "of_which_eV": {"zero-point": -0.12, "spin–orbit": 0.04}}, {"dissociative ionisation": "e⁻ + Hf(NMe2)3 → Hf(NMe2)2⁺ + NMe2 + 2 e⁻", "eV": {"ωB97M-V": 9.5, "PBE0-D3(BJ)": 9.36, "r²SCAN-D4": 9.36, "B2GP-PLYP-D3(BJ)": 9.51}, "agreement": "They agree on its sign, and span 0.15 eV (2% of ωB97M-V's).", "of_which_eV": {"zero-point": -0.09, "spin–orbit": 0.02}, "dissociation_energy_of_Hf(NMe2)3⁺_into_these_in_ωB97M-V_eV": 4.27}, {"dissociative ionisation": "e⁻ + Hf(NMe2)3 → Hf(NMe2)2 + NMe2⁺ (rearranged) + 2 e⁻", "eV": {"ωB97M-V": 9.39, "PBE0-D3(BJ)": 9.64, "r²SCAN-D4": 9.91, "B2GP-PLYP-D3(BJ)": 9.52}, "agreement": "They agree on its sign, and span 0.52 eV (6% of ωB97M-V's).", "of_which_eV": {"zero-point": 0.03, "spin–orbit": 0.04}, "dissociation_energy_of_Hf(NMe2)3⁺_into_these_in_ωB97M-V_eV": 4.16}, {"dissociative attachment": "e⁻ + Hf(NMe2)3 → Hf(NMe2)2⁻ + NMe2", "eV": {"ωB97M-V": 3.72, "PBE0-D3(BJ)": 3.66, "r²SCAN-D4": 3.67, "B2GP-PLYP-D3(BJ)": 3.85}, "agreement": "They agree on its sign, and span 0.19 eV (5% of ωB97M-V's).", "of_which_eV": {"zero-point": -0.17, "spin–orbit": -0.01}, "dissociation_energy_of_Hf(NMe2)3⁻_into_these_in_ωB97M-V_eV": 3.83}, {"dissociative attachment": "e⁻ + Hf(NMe2)3 → Hf(NMe2)2 + NMe2⁻", "eV": {"ωB97M-V": 3.16, "PBE0-D3(BJ)": 3.35, "r²SCAN-D4": 3.52, "B2GP-PLYP-D3(BJ)": 3.33}, "agreement": "They agree on its sign, and span 0.36 eV (11% of ωB97M-V's).", "of_which_eV": {"zero-point": -0.19, "spin–orbit": 0.04}, "dissociation_energy_of_Hf(NMe2)3⁻_into_these_in_ωB97M-V_eV": 3.28}, {"ion pair": "e⁻ + Hf(NMe2)3 → Hf(NMe2)2⁺ + NMe2⁻ + e⁻", "eV": {"ωB97M-V": 9.04, "PBE0-D3(BJ)": 8.96, "r²SCAN-D4": 8.96, "B2GP-PLYP-D3(BJ)": 9.04}, "agreement": "They agree on its sign, and span 0.08 eV (1% of ωB97M-V's).", "of_which_eV": {"zero-point": -0.17, "spin–orbit": 0.02}}]}], "notes": ["In ωB97M-V the lowest dissociative ionisation here is e⁻ + Hf(NMe2)3 → Hf(NMe2)2 + NMe2⁺ (rearranged) + 2 e⁻, at 9.39 eV. Another is lower in PBE0-D3(BJ), r²SCAN-D4 and B2GP-PLYP-D3(BJ).", "Of the thresholds given, the lowest whose ion keeps its own bonds is e⁻ + Hf(NMe2)3 → Hf(NMe2)2⁺ + NMe2 + 2 e⁻, at 9.50 eV.", "In ωB97M-V the lowest dissociative attachment here is e⁻ + Hf(NMe2)3 → Hf(NMe2)2 + NMe2⁻, at 3.16 eV. It's the lowest in the other methods too."]}, "structures": [{"species": "Hf(NMe2)3", "spin": "doublet", "⟨S²⟩_in_ωB97M-V": 0.75, "in_ωB97X-D3(BJ)": {"parts": [{"part": "Hf", "count": 1, "Hirshfeld_charge_e": 0.48, "Hirshfeld_spin": 0.91}, {"part": "NMe2", "count": 3, "distances_Å": {"Hf–N": 2.035}, "Hirshfeld_charge_e": -0.16, "Hirshfeld_spin": 0.03}], "angles_degrees": {"N–Hf–N": [117]}, "zero_point_energy_eV": 6.678, "atoms_Å": "Hf 0.000 0.000 0.000; C 2.411 1.259 -1.052; N 1.653 0.027 -1.187; C 2.216 -0.882 -2.159; H 2.446 1.838 -1.996; H 3.453 1.073 -0.729; H 1.956 1.913 -0.282; H 3.242 -1.197 -1.884; H 2.271 -0.423 -3.166; H 1.597 -1.789 -2.245; C -2.145 1.645 1.094; N -1.019 1.752 0.182; C -0.899 3.060 -0.420; H -2.072 2.363 1.933; H -3.116 1.815 0.586; H -2.184 0.636 1.548; H -0.048 3.087 -1.119; H -1.807 3.334 -0.993; H -0.739 3.851 0.340; C -0.294 -2.900 -0.103; N -1.114 -1.703 -0.030; C -2.531 -1.985 -0.035; H 0.782 -2.637 -0.073; H -0.474 -3.581 0.751; H -0.466 -3.472 -1.036; H -2.832 -2.602 0.835; H -3.112 -1.050 -0.002; H -2.837 -2.533 -0.948"}}, {"species": "Hf(NMe2)3⁺", "spin": "singlet", "spins_relaxed": ["singlet", "triplet"], "starts_relaxed": {"by the learned potential": 56, "by DFT": 4}, "in_ωB97X-D3(BJ)": {"parts": [{"part": "Hf", "count": 1, "Hirshfeld_charge_e": 0.94}, {"part": "NMe2", "count": 3, "distances_Å": {"Hf–N": 1.98}, "Hirshfeld_charge_e": 0.02}], "angles_degrees": {"N–Hf–N": [112]}, "zero_point_energy_eV": 6.748, "atoms_Å": "Hf 0.000 0.000 0.000; C 2.214 1.250 -1.210; N 1.470 -0.005 -1.327; C 1.945 -0.862 -2.402; H 2.133 1.866 -2.122; H 3.281 1.067 -1.002; H 1.822 1.865 -0.372; H 2.998 -1.150 -2.243; H 1.875 -0.344 -3.374; H 1.338 -1.776 -2.461; C -2.172 1.574 0.854; N -1.021 1.696 -0.042; C -0.979 2.960 -0.761; H -2.165 2.361 1.627; H -3.130 1.625 0.308; H -2.158 0.598 1.386; H -0.111 2.989 -1.434; H -1.889 3.093 -1.371; H -0.909 3.811 -0.062; C -0.350 -2.776 -0.309; N -1.182 -1.575 -0.209; C -2.604 -1.842 -0.359; H 0.724 -2.525 -0.178; H -0.606 -3.509 0.474; H -0.445 -3.264 -1.294; H -2.964 -2.525 0.430; H -3.178 -0.907 -0.300; H -2.812 -2.308 -1.337"}}, {"species": "Hf(NMe2)3⁻", "spin": "singlet", "spins_relaxed": ["singlet", "triplet"], "starts_relaxed": {"by the learned potential": 56, "by DFT": 4}, "in_ωB97X-D3(BJ)": {"parts": [{"part": "Hf", "count": 1, "Hirshfeld_charge_e": 0.17}, {"part": "NMe2", "count": 3, "distances_Å": {"Hf–N": 2.074}, "Hirshfeld_charge_e": -0.39}], "angles_degrees": {"N–Hf–N": [119, 120]}, "zero_point_energy_eV": 6.584, "atoms_Å": "Hf 0.000 0.000 0.000; C 2.750 1.299 -0.666; N 1.881 0.167 -0.856; C 2.459 -0.843 -1.706; H 2.974 1.827 -1.622; H 3.725 1.015 -0.214; H 2.286 2.031 0.018; H 3.394 -1.271 -1.279; H 2.709 -0.454 -2.718; H 1.748 -1.675 -1.856; C -2.032 1.680 1.644; N -1.027 1.695 0.613; C -0.812 3.008 0.061; H -1.779 2.352 2.493; H -3.032 1.992 1.266; H -2.136 0.665 2.067; H -0.063 2.968 -0.749; H -1.736 3.439 -0.382; H -0.446 3.734 0.824; C -0.136 -3.095 0.385; N -0.872 -1.863 0.270; C -2.297 -2.052 0.362; H 0.950 -2.901 0.346; H -0.330 -3.618 1.347; H -0.380 -3.813 -0.432; H -2.606 -2.472 1.347; H -2.824 -1.091 0.228; H -2.686 -2.738 -0.422"}}], "notes_on_the_results": {"doubts": ["Hf(NMe2)3⁻ holds its electron so weakly that more diffuse functions might bind it markedly more."]}, "run_times": ["ωB97X-D3(BJ) relaxations of a neutral species, with its vibrations, and its single points in four functionals and with spin–orbit coupling, and its ions at that structure, its Hartree–Fock orbitals and its dipole in small fields, in PySCF (28 atoms): 3,734 s on 16 vCPUs (AMD EPYC).", "search over the ions' shapes, conformers and spins, with the learned potential OrbMol-v2, 3 runs (9 to 28 atoms): 78 to 483 s each on 4 vCPUs (AMD EPYC).", "ωB97X-D3(BJ) relaxations of a cation, with its vibrations, and its single points in four functionals and with spin–orbit coupling, in PySCF (28 atoms): 1,725 s on 16 vCPUs (AMD EPYC).", "ωB97X-D3(BJ) relaxations of an anion, with its vibrations, and its single points in four functionals and with spin–orbit coupling, in PySCF (28 atoms): 2,866 s on 16 vCPUs (AMD EPYC).", "ωB97X-D3(BJ) relaxations of a neutral species, with its vibrations, and its single points in four functionals and with spin–orbit coupling, and its ions at that structure, its Hartree–Fock orbitals and its dipole in small fields, in PySCF (19 atoms): 1,070 s on 8 vCPUs (Intel Xeon).", "ωB97X-D3(BJ) relaxations of a cation, with its vibrations, and its single points in four functionals and with spin–orbit coupling, in PySCF (19 atoms): 1,799 s on 8 vCPUs (AMD EPYC).", "ωB97X-D3(BJ) relaxations of an anion, with its vibrations, and its single points in four functionals and with spin–orbit coupling, in PySCF (19 atoms): 2,357 s on 8 vCPUs (AMD EPYC).", "ωB97X-D3(BJ) relaxations of a neutral species, with its vibrations, and its single points in four functionals and with spin–orbit coupling, and its ions at that structure, its Hartree–Fock orbitals and its dipole in small fields, in PySCF (9 atoms): 333 s on 4 vCPUs (AMD EPYC).", "ωB97X-D3(BJ) relaxations of a cation, with its vibrations, and its single points in four functionals and with spin–orbit coupling, in PySCF (9 atoms): 185 s on 4 vCPUs (Intel Xeon).", "ωB97X-D3(BJ) relaxations of an anion, with its vibrations, and its single points in four functionals and with spin–orbit coupling, in PySCF (9 atoms): 236 s on 4 vCPUs (AMD EPYC)."]}